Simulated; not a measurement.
{"formula": "Sc2Se3", "space_group": "C2/c", "property": "band gap under pressure", "method": {"name": "r²SCAN, from cells of slightly less and more volume with the shape and atoms relaxed, at 0 K", "program": "dft", "known_error": "In our tests of r²SCAN on nine mostly stiff crystals without moments, the gap's dE/d ln V was on average 1.0 eV from the measured one and its dE/dP 7 meV per GPa, though a soft crystal's error per GPa can be many times that."}, "caution": "The crystal's structure or ground state is in some doubt; see the notes after the results.", "structure": {"cell": {"a": 6.744, "b": 11.489, "c": 6.634, "beta": 109.78}, "sites": [["Sc", "4e", 0, 0.2464, 0.25], ["Sc", "4e", 0, 0.5876, 0.25], ["Se", "4c", 0.25, 0.25, 0], ["Se", "8f", 0.2371, 0.4135, 0.5006]], "relaxed_in": "r²SCAN", "starting_structure": "a calculated one from the Alexandria database"}, "values": {"gap_slope_with_pressure_meV_per_GPa": -60.8, "gap_slope_with_log_volume_eV": 3.28, "least_direct_gap_slope_with_log_volume_eV": 2.7, "hydrostatic_bulk_modulus_GPa": 53.9}, "ground_state": {"method": "r²SCAN", "program": "dft", "energy_above_hull_meV_per_atom": 35, "band_gap_eV": 0.93, "magnetic_order": "none"}, "notes_on_the_results": {"notes": ["With 2% less and more volume (steps of 0.02 in ln V), and the shape and atoms relaxed, the pressure changes by +1.13 and −1.03 GPa, which is a bulk modulus of 53.9 GPa. Each 1% of volume changes a by 0.46%, b by 0.28% and c by 0.29%, and the angles too.", "The r²SCAN gap changes by −67 meV when squeezed and by +64 meV when stretched, so dE/d ln V is 3.28 eV and dE/dP is −60.8 meV per GPa.", "The least direct gap changes by −54 meV when squeezed and by +54 meV when stretched, so its dE/d ln V is 2.70 eV and its dE/dP is −50.0 meV per GPa.", "The remaining notes are on the crystal's structure and ground state.", "The crystal lies 35 meV per atom above another structure of this formula, one from the Materials Project in space group Fddd.", "At its size, the gap in r²SCAN is typically 20 to 40% too narrow, by our tests, and can be under half the real one."]}, "run_times": {"this_property": ["r²SCAN relaxation in a fixed cell, 7 runs (10 atoms, 180 k-points): from 9 s (1 step) to 24 s (4 steps) on 16 vCPUs (AMD EPYC), summing to 1.9 min.", "r²SCAN single point with band energies, 3 runs (10 atoms, 96 k-points, bands at 58 k-points): 19 to 20 s each on 4 vCPUs (AMD EPYC), summing to 58 s.", "Together these used 33 vCPU-minutes."]}}